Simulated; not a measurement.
{"property": "binding of a point defect to a dislocation", "host": "BAs", "host_structure": "zinc-blende", "dislocation": "90° Shockley partial", "burgers_vector": "1/6⟨112⟩, 1.95 Å long", "line": "⟨110⟩", "glide_plane": "{111}", "core": "B core", "form": "glide set, with the double-period reconstruction", "defect": "Si in place of As", "series": ["Substitutes for As, and its vacancy, at the 90° Shockley partial (B core; double period) in BAs, by defect", "Si in place of As at the dislocations of BAs, by dislocation"], "definition": "The defect's energy in the perfect crystal less that at its best place found at the core, each over the same cell without it, so that a positive value means attraction. The defect is defined by the atoms added and removed, and may take any shape. The main value has the Fermi level at the middle of each method's own gap, and on each side the charge that HSE06 makes stable there, among those found. The cores' own bands keep their filling.", "cell": "A periodic cell of 576 atoms, 13.5 Å long along the line, has two straight dislocations of opposite sign, joined by a ribbon of intrinsic stacking fault. Each lies 17 Å from the nearest other, and the cell was strained to cancel its mean stress, except along the line. The two cores are chemically unlike, and can carry opposite charges, which shifts each one's electrostatic potential. One dislocation takes the defect.", "method": "Plane-wave PAW DFT in our DFT code, at 0 K, with no vibrations or spin–orbit coupling. Every run has a cutoff of 330 eV (the middle of its fade, and below the program's default for many elements), with our DFT code's larger frozen core for As, and Gaussian smearing of 0.01 eV. r²SCAN relaxed the structures, at its own lattice. The values in HSE06 and a dielectric-dependent r²SCAN hybrid (10.7% exact exchange, which is 1/ε∞ in r²SCAN) are single points on those. Each supercell's energy follows our DFT code's search for lower electronic states, magnetic ones included. The reference is a perfect supercell of 576 atoms with the same length along the line. Forces are under 0.02 eV/Å, at the k-point (¼, ¼, ¼). Charged cells have Kumagai and Oba's correction, with r²SCAN's static permittivity (a mean of 9.4), and the two cells are aligned by the potential at the atoms farthest from the cores. A charge counts only where our own test finds its carriers bound to the defect, and not spread through the cell or along a core. A carrier that only a hybrid's own relaxation would trap is missed.", "search": "At the core the learned potential PET-MAD made 65 relaxations, from unlike sites and from random leaps. At each charge of the main search another learned potential relaxed 45 starts. DFT relaxed 22 structures: the lowest of those and some sites picked for their strain or bonding, and at other charges its own lowest and some with a bond opened. The perfect crystal was searched likewise, with 3 in DFT.", "known_errors": "This kind of calculation missed its small check against measurements. In Si, r²SCAN binds neutral O 44% and neutral B 90% more strongly than measured, and neutral Au 53% more weakly, though measurements average over sites. A weaker check of sites, mostly against images of nitride alloys, passed with 9 of 10: in eight cases in GaN, AlN and diamond (four from one experiment) r²SCAN puts the solute on the observed side of the core, as its size alone would, and in GaN it picks the dislocation that gathers more Al, but not the one that gathers more Mg. Binding energies in other hosts, and the charge levels, are unchecked. In 15 repeats, a cell with 1.8 times the atoms changed r²SCAN's binding by 0.025 eV (3%) on average, and by up to 0.08 eV (20%) for a charged dopant in GaAs. In 5, a longer line changed it by 0.016 eV (1%) on average. In 29 random cases, two searches from different seeds, one twice as wide and neither with exchanges of atoms, gave main values within 0.05 eV in 25. For a vacancy and an interstitial in SiC they differed by 0.6 and 0.7 eV (19 and 66%). In 6 cases the energy at some charge differed by over 0.1 eV, so the other charges and the levels are less sure. On 67 bindings in 14 semiconductors, r²SCAN in VASP differed by 0.024 eV (2%) on average, and at most by 0.18 eV (43%), for Cu in InP. That leaves out five in which VASP ended in another spin state, and those in which it gave no value. In 58 tests of r²SCAN, PBEsol and RPBE on small cells, these settings gave forces within 0.5% of those at 600 eV with the default cores.", "doubts": ["A charged defect's binding here includes the electrostatic potential of a charged line, which depends on the distance to the other core, and in a real crystal on its screening.", "Some of these results are doubtful; see the notes after them."], "charge": {"at_the_core": -1, "in_the_perfect_crystal": -1}, "binding_energy_eV": {"r²SCAN": -0.24, "HSE06": -0.26, "dielectric-dependent r²SCAN hybrid": -0.26}, "agreement": "All find repulsion. They span 0.02 eV, or 8% of their mean size.", "by_charge": {"+3": {"r²SCAN at the core": "leaves holes in a band", "r²SCAN in the perfect crystal": "not calculated"}, "+1": {"r²SCAN at the core": "4 B at 1.99–2.19 Å, 0.0 μB, but not stable while the clean core is neutral, so the core itself may hold these carriers", "r²SCAN in the perfect crystal": "leaves holes in a band"}, "0": {"r²SCAN at the core": "4 B at 2.02–2.13 Å, 1.0 μB", "r²SCAN in the perfect crystal": "leaves holes in a band"}, "−1": {"r²SCAN at the core": "4 B at 2.01–2.13 Å, 0.0 μB", "r²SCAN in the perfect crystal": "4 B at 2.03 Å, 0.0 μB", "binding_eV": {"r²SCAN": -0.24, "HSE06": -0.26}}}, "charge_levels": {"about": "Transitions between the charges that count, in eV above the perfect crystal's valence edge, so with no shallow, hydrogen-like ones. HSE06 has only the charges that r²SCAN makes stable, or nearly so, in or near its gap, at the core or in the crystal. The core's are given only within the window in which the clean core stays neutral, as judged by the clean array's bands and by opening a bond to trap two carriers.", "r²SCAN": {"crystal's_gap": 1.4, "in_the_perfect_crystal": "none found", "window": [0.11, 0.54], "at_the_core": {"0/−1": 0.18}, "binding_eV_with_the_Fermi_level_at_the_window's_ends": [-0.17, -0.24]}, "HSE06": {"crystal's_gap": 1.84, "in_the_perfect_crystal": "none found", "window": [0.13, 0.98], "at_the_core": {"0/−1": 0.26}, "binding_eV_with_the_Fermi_level_at_the_window's_ends": [-0.13, -0.26]}}, "by_place": {"about": "r²SCAN's binding at each unlike place that it relaxed, with the charge −1 there and in the perfect crystal.", "columns": ["x from the core's middle (Å)", "y", "the clean site's volume (% over the crystal's)", "nearest atoms", "binding (eV)"], "rows": [[9.7, 7.6, 0.3, "4 B at 2.03–2.04 Å", 0.01, "between the dislocations"], [1.0, -3.4, 6.4, "4 B at 2.01–2.13 Å", -0.24], [1.0, -3.4, 6.4, "4 B at 2.04–2.11 Å", -0.25], [-2.0, -3.4, 8.6, "4 B at 2.04–2.15 Å", -0.25], [-2.1, -3.5, 2.4, "4 B at 2.05–2.07 Å", -0.26], [2.0, 4.9, -4.8, "4 B at 1.97–2.02 Å", -0.33], [-0.1, 2.1, -1.4, "4 B at 1.99–2.07 Å", -0.67], [0.6, -0.6, 5.2, "4 B at 2.00–2.13 Å", -0.71]]}, "structures_in_r²SCAN": {"about": "Of the main states. Atoms are given in Å from the guest, with z along the line, and at the core y normal to {111}. The crystal's nearest neighbours are 2.07 Å apart. A Löwdin charge depends on its basis, and suits only a comparison of the two places.", "clean_core": {"period_ang": 6.77, "in_6.77_ang_of_line": {"rings_of_3_4_5_or_7_atoms": {"5": 4, "7": 8}, "atoms_without_their_four_usual_neighbours": {"B bonded to 3 As and 1 B": 4}}, "shortest_and_longest_bonds_ang": {"B–As": [2.0, 2.22], "B–B": [1.79, 1.79]}, "least_and_greatest_bond_angle_deg": [91, 134]}, "at_the_core": {"ang_from_the_core's_middle": 3.5, "side": "away from the extra half-plane (stretched)", "clean_site's_Voronoi_volume_percent_over_the_crystal's": 6.4, "clean_site's_neighbours": {"B": 4}, "electron's_potential_energy_at_the_clean_site_over_the_far_atoms'_eV": 0.26, "nearest_atoms": "4 B at 2.01–2.13 Å", "ang_off_its_site": 0.01, "host_atoms_that_moved_over_0.3_bonds": 0, "Lowdin_charge_e": 0.53, "moment_added_to_the_cell_muB": 0.0, "charge_correction_eV": 0.08, "atoms": ["Si 0.00 0.00 0.00", "B -0.88 0.68 1.67", "B -0.01 -2.08 0.05", "B -1.13 0.66 -1.65", "B 2.03 0.64 0.09", "As -0.45 2.74 1.43", "As -0.01 0.00 -3.30", "As 0.97 -2.85 -1.60", "As 3.03 -0.08 -1.57", "As -0.01 0.00 3.43", "As 0.95 -2.82 1.76", "As -1.99 -2.83 0.10", "As -3.09 -0.07 -1.59", "As -2.99 0.03 1.80", "As 3.00 -0.06 1.80", "B -0.35 3.56 -0.60", "As 2.43 2.70 0.17", "As -1.62 2.72 -1.95"]}, "in_the_perfect_crystal": {"nearest_atoms": "4 B at 2.03 Å", "ang_off_its_site": 0.0, "host_atoms_that_moved_over_0.3_bonds": 0, "Lowdin_charge_e": 0.56, "moment_added_to_the_cell_muB": 0.0, "charge_correction_eV": 0.09, "atoms": ["Si 0.00 0.00 0.00", "B -0.96 0.68 -1.66", "B -0.96 0.68 1.66", "B 1.92 0.68 0.00", "B 0.00 -2.03 0.00", "As -1.94 -2.76 0.00", "As -2.91 0.01 1.69", "As 0.97 -2.76 1.68", "As 1.95 2.75 0.00", "As 2.92 0.01 1.68", "As -2.91 0.01 -1.69", "As -0.01 0.01 3.37", "As 2.92 0.01 -1.68", "As -0.98 2.75 1.69", "As 0.97 -2.76 -1.68", "As -0.98 2.75 -1.69", "As -0.01 0.01 -3.37"]}}, "notes_on_the_results": {"doubts": ["The defect is hardly bound or is repelled, so the value is only that of the best place tried, 4 Å from the core's middle, and would tend to zero farther out.", "In r²SCAN the clean cell would itself take up charge at that Fermi level, so the neutral line isn't the true reference there."]}, "run_times": ["r²SCAN relaxation of the host alone in the dipole's cell, with a search for lower electronic states, in our DFT code (576 atoms): 20 s on one H100.", "a search of a defect's sites and shapes, with the learned potential PET-MAD, 2 runs (576 atoms): 231 to 310 s each on 16 vCPUs (AMD EPYC, AMD EPYC 9755).", "r²SCAN relaxation of the defect in the dipole's cell, with a search for lower electronic states, in our DFT code, 22 runs (576 atoms): 21 to 40 s each on one H100.", "relaxations with a learned potential, and not DFT, 7 runs (576 atoms): 4 to 7 s each on one shared H100.", "HSE06 single point of the defect in the dipole's cell, with a search for lower electronic states, in our DFT code, 3 runs (576 atoms): 35 to 41 s each on one H100.", "HSE06 single point of the host alone in the dipole's cell, with a search for lower electronic states, in our DFT code (576 atoms): 34 s on one H100.", "r²SCAN relaxation of carriers that the clean core traps, in the dipole's cell, with a search for lower electronic states, in our DFT code, 2 runs (576 atoms): 23 to 40 s each on one H100.", "dielectric-dependent r²SCAN hybrid single point of the defect in the dipole's cell, with a search for lower electronic states, in our DFT code (576 atoms): 44 s on one H100.", "dielectric-dependent r²SCAN hybrid single point of the host alone in the dipole's cell, with a search for lower electronic states, in our DFT code (576 atoms): 42 s on one H100.", "r²SCAN relaxation of the host alone in the perfect supercell, with a search for lower electronic states, in our DFT code (576 atoms): 20 s on one H100.", "r²SCAN relaxation of the defect in the perfect supercell, with a search for lower electronic states, in our DFT code, 3 runs (576 atoms): 23 to 43 s each on one H100.", "HSE06 single point of the defect in the perfect supercell, with a search for lower electronic states, in our DFT code (576 atoms): 37 s on one H100.", "HSE06 single point of the host alone in the perfect supercell, with a search for lower electronic states, in our DFT code (576 atoms): 38 s on one H100.", "dielectric-dependent r²SCAN hybrid single point of the defect in the perfect supercell, with a search for lower electronic states, in our DFT code (576 atoms): 45 s on one H100.", "dielectric-dependent r²SCAN hybrid single point of the host alone in the perfect supercell, with a search for lower electronic states, in our DFT code (576 atoms): 47 s on one H100."]}